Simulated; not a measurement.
{"series": "Ti in place of Si at the grain boundaries of MoSi2 (C11b)", "what_changes": "the boundary", "about": "These values are gathered from the members' own records, and the series may have further members that aren't given here. A pair of members is compared in the methods that have both. The methods disagree on it if two put it in opposite orders, each by more than any stated margin, and it's otherwise too close to tell if one is within that margin. Signs are counted likewise. A percentage is null where the mean size is within the margin. Agreement between methods doesn't show that they're right.", "quantities": [{"quantity": "segregation energy, in eV: the guest's lowest form at the boundary less its lowest in the bulk, so negative where it's bound", "methods_and_checks": [{"for": ["(103)[010] symmetric tilt boundary", "(211) twin boundary", "(114)[1-10] symmetric tilt boundary"], "about": "r²SCAN relaxations, from a learned potential's search, with the other methods as single points on those structures, scaled to their own lattices. They're at 0 K, with one guest in a small periodic cell. A guest is kept to its named sort of site, in the bulk too, though it may prefer another. In our tests on 6 cases in conducting compounds, twice the area moved the lowest segregation energy by 0.03 eV on average (3% of the mean size, and at most 0.05 eV), and the change in the work of separation by 0.02 eV on average (2% of the mean size, and at most 0.03 eV). Harder searches on other potentials found a form over 0.05 eV lower, in the bulk or at the boundary, in 1 of 20 random cases, and on the faces in 1 of 20. The wider cells were of NiAl, RuAl and TiN, the searches were in those, ZrN and TaN, and neither had a silicide or an antisite. The perfect crystal's energy, from which a segregation energy counts, is corrected to a cell of 432 sites, by a method's own change there, or else by that of r²SCAN (or RPBE, for RPBE+D4). In MoSi2 and WSi2 a defect's energy can converge slowly with the cell's size. So a weak binding's sign may differ at a lower coverage. Too few measurements could be compared to pass or fail our segregation energies in conducting compounds. Against the only one, a loosely measured free energy in NiAl, r²SCAN bound the guest too strongly, by 438% of the measured size."}, {"for": ["(112)[1-10] symmetric tilt boundary"], "about": "r²SCAN relaxations, from a learned potential's search, with the other methods as single points on those structures, scaled to their own lattices. They're at 0 K, with one guest in a small periodic cell. A guest is kept to its named sort of site, in the bulk too, though it may prefer another. In our tests on 6 cases in conducting compounds, twice the area moved the lowest segregation energy by 0.03 eV on average (3% of the mean size, and at most 0.05 eV), and the change in the work of separation by 0.02 eV on average (2% of the mean size, and at most 0.03 eV). Harder searches on other potentials found a form over 0.05 eV lower, in the bulk or at the boundary, in 1 of 20 random cases, and on the faces in 1 of 20. The wider cells were of NiAl, RuAl and TiN, the searches were in those, ZrN and TaN, and neither had a silicide or an antisite. In MoSi2 and WSi2 a defect's energy can converge slowly with the cell's size. So a weak binding's sign may differ at a lower coverage. For Si sites at this twin the two cells' errors mostly cancel, so the perfect crystal's usual cell is kept. Too few measurements could be compared to pass or fail our segregation energies in conducting compounds. Against the only one, a loosely measured free energy in NiAl, r²SCAN bound the guest too strongly, by 438% of the measured size."}], "members": [{"member": "(103)[010] symmetric tilt boundary", "r²SCAN": -1.5, "PBEsol": -1.45, "RPBE": -1.36}, {"member": "(211) twin boundary", "r²SCAN": -2.22, "PBEsol": -2.13, "RPBE": -2.04}, {"member": "(112)[1-10] symmetric tilt boundary", "r²SCAN": -1.28, "PBEsol": -1.41, "RPBE": -1.3}, {"member": "(114)[1-10] symmetric tilt boundary", "r²SCAN": -1.49, "PBEsol": -1.48, "RPBE": -1.4}], "agreement": {"margin": 0.05, "all methods": {"on_each_member's_sign": {"agree": 4, "disagree": 0}, "on_each_pair's_order": {"agree": 4, "disagree": 0, "too_close_to_tell": 2}}, "PBEsol against r²SCAN": {"on_each_member's_sign": {"agree": 4, "disagree": 0}, "on_each_pair's_order": {"agree": 4, "disagree": 0, "too_close_to_tell": 2}, "mean_difference": 0.005, "mean_absolute_difference_as_percent_of_the_mean_size": 4.3, "mean_absolute_difference_in_changes_between_members_as_percent_of_their_mean_size": 24.7}, "RPBE against r²SCAN": {"on_each_member's_sign": {"agree": 4, "disagree": 0}, "on_each_pair's_order": {"agree": 5, "disagree": 0, "too_close_to_tell": 1}, "mean_difference": 0.0975, "mean_absolute_difference_as_percent_of_the_mean_size": 6.6, "mean_absolute_difference_in_changes_between_members_as_percent_of_their_mean_size": 23.0}}}, {"quantity": "change in the ideal work of separation, in eV for each guest, when the boundary is parted into two free faces, with the guest in its lowest form on or just under either face", "methods_and_checks": ["r²SCAN relaxations, from a learned potential's search, with the other methods as single points on those structures, scaled to their own lattices. They're at 0 K, with one guest in a small periodic cell. A guest is kept to its named sort of site, in the bulk too, though it may prefer another. In our tests on 6 cases in conducting compounds, twice the area moved the lowest segregation energy by 0.03 eV on average (3% of the mean size, and at most 0.05 eV), and the change in the work of separation by 0.02 eV on average (2% of the mean size, and at most 0.03 eV). Harder searches on other potentials found a form over 0.05 eV lower, in the bulk or at the boundary, in 1 of 20 random cases, and on the faces in 1 of 20. The wider cells were of NiAl, RuAl and TiN, the searches were in those, ZrN and TaN, and neither had a silicide or an antisite. Too few measurements could be compared to pass or fail our changes to cohesion in conducting compounds. r²SCAN had the right sign for 0 of 2 guests that mechanical tests find to strengthen NiAl's boundaries, or for 2 of 2 with the guest left where the cut finds it. No other compound was checked."], "members": [{"member": "(103)[010] symmetric tilt boundary", "r²SCAN": 0.16, "PBEsol": 0.19, "RPBE": 0.13}, {"member": "(211) twin boundary", "r²SCAN": 1.03, "PBEsol": 0.91, "RPBE": 0.86}, {"member": "(112)[1-10] symmetric tilt boundary", "r²SCAN": 0.13, "PBEsol": 0.24, "RPBE": 0.21}, {"member": "(114)[1-10] symmetric tilt boundary", "note": "In r²SCAN, on the faces, the cell without the guest is magnetic, which may be an artefact. So its faces are metastable, and the value of a guest that disturbs them is unsure by up to about 0.4 eV.", "r²SCAN": 0.39, "PBEsol": 0.42, "RPBE": 0.42}], "agreement": {"margin": 0.05, "all methods": {"on_each_member's_sign": {"agree": 4, "disagree": 0}, "on_each_pair's_order": {"agree": 5, "disagree": 0, "too_close_to_tell": 1}}, "PBEsol against r²SCAN": {"on_each_member's_sign": {"agree": 4, "disagree": 0}, "on_each_pair's_order": {"agree": 5, "disagree": 0, "too_close_to_tell": 1}, "mean_difference": 0.0125, "mean_absolute_difference_as_percent_of_the_mean_size": 17.0, "mean_absolute_difference_in_changes_between_members_as_percent_of_their_mean_size": 23.5}, "RPBE against r²SCAN": {"on_each_member's_sign": {"agree": 4, "disagree": 0}, "on_each_pair's_order": {"agree": 5, "disagree": 0, "too_close_to_tell": 1}, "mean_difference": -0.0225, "mean_absolute_difference_as_percent_of_the_mean_size": 18.1, "mean_absolute_difference_in_changes_between_members_as_percent_of_their_mean_size": 27.6}}}]}